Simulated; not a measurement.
{"formula": "Ba2YNbO6", "space_group": "Fm-3m", "property": "surface energy and band edges", "of": {"face": "(1 1 0)", "termination": "2 O, with Ba2YNbO2 at 1.41 Å beneath it as cut"}, "method": {"name": "r²SCAN on a slab, with HSE06 for the band edges that are marked so", "program": "dft", "known_error": "In our tests on ten faces, ionisation energies were on average 0.4 eV off in HSE06 and 0.8 in r²SCAN, and up to 1.1 and 1.7 too low (MgO), and seven faces' affinities 0.3 and 0.4 eV off on average, and up to 0.9 and 1.2; the surface energy is untested."}, "notes": ["The band edges are the crystal's own, and leave out the face's states in the gap.", "The cut parts a slightly buckled plane of atoms, and a face that ends in the whole plane can have very different values.", "The cut breaks 23.7 Ba–O (2.99 Å) and 7.9 Y–O (2.23 Å) bonds per nm², for the two new faces together.", "The slab is bare and stoichiometric. A learned potential (PET-OMat) chose its cut and starting positions, from which r²SCAN relaxed it, with its middle held. A reconstruction may have been missed.", "The remaining notes are on the crystal's structure and ground state.", "In a wide-gap oxide of Ti, V, Nb, Ta, Mo or W, the gap in r²SCAN is typically 0 to 15% below the measured edge of absorption, by our tests."], "caution": "Some of these results are doubtful; see the notes after them.", "values": {"surface_energy_J_per_m2": 1.42, "ionisation_energy_eV": 5.89, "electron_affinity_eV": 2.36, "ionisation_energy_hse06_eV": 6.57, "electron_affinity_hse06_eV": 2.07, "gap_at_face_eV": 2.96, "filled_surface_states_above_valence_top_eV": 0.4, "empty_surface_states_below_conduction_bottom_eV": 0.18, "tensile_surface_stress_averaged_over_directions_N_per_m": -0.1, "outer_atoms_move_out_from_slab_middle_A": {"O": -0.17}}, "structure": {"cell": {"a": 8.46}, "sites": [["Ba", "8c", 0.25, 0.25, 0.25], ["Y", "4a", 0, 0, 0], ["Nb", "4b", 0.5, 0.5, 0.5], ["O", "24e", 0.2641, 0, 0]], "relaxed_in": "r²SCAN", "starting_structure": "a measured one from the Crystallography Open Database", "slab": {"atoms": 60, "thickness_A": 17.9, "surface_cell": {"a": 5.98, "b": 8.46, "gamma": 90.0}}}, "ground_state": {"method": "r²SCAN", "program": "dft", "energy_above_hull_meV_per_atom": 0, "magnetic_order": "none"}, "notes_on_the_results": {"notes": ["The surface stress isn't converged with thickness: a thinner slab gives -0.3 N/m."]}, "run_times": {"this_property": ["The learned potential PET-OMat, first guess at the structure, which DFT may not use (10 atoms): 7 s on 4 vCPUs (AMD EPYC).", "The learned potential PET-OMat, screening and relaxations of candidate slabs, 3 runs (at most 128 atoms): from 94 s (1 face) to 5.0 min (7 faces) on 16 vCPUs, summing to 8.4 min.", "r²SCAN single point, 6 runs (cell with vacuum): from 19 s (50 atoms, 16 k-points) to 55 s (100 atoms, 8 k-points) on 16 vCPUs (AMD EPYC), summing to 2.9 min.", "r²SCAN single point, 7 runs: from 9 s (10 atoms, 96 k-points) to 1.7 min (40 atoms, 6 k-points, cell with vacuum) on 4 vCPUs, summing to 5.9 min.", "r²SCAN relaxation in a fixed cell, 6 runs (cell with vacuum): from 13 s (30 atoms, 9 k-points, 5 steps) to 1.8 min (100 atoms, 6 k-points, 11 steps) on 16 vCPUs (AMD EPYC), summing to 4.1 min.", "r²SCAN single point with band energies, 3 runs (cell with vacuum): from 42 s (50 atoms, 16 k-points, bands at 17 k-points) to 2.1 min (100 atoms, 8 k-points, bands at 18 k-points) on 16 vCPUs (AMD EPYC), summing to 3.5 min.", "r²SCAN single point with band energies (10 atoms, 4×4×4 k-mesh, bands at 1 k-point): 6 s on 4 vCPUs (AMD EPYC).", "HSE06 single point (10 atoms, 4×4×4 k-mesh): 6 s on 16 vCPUs (AMD EPYC).", "HSE06 single point, 3 runs (cell with vacuum): from 4.0 min (30 atoms, 9 k-points) to 22 min (60 atoms, 6 k-points) on 16 vCPUs (AMD EPYC), summing to 33 min.", "Together these used 14 vCPU-hours.", "These runs were for 3 cuts of its faces together."]}}